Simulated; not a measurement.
{"formula": "YNiAl4Ge2", "space_group": "R-3m", "property": "vacancy", "of": {"defect": "Al vacancy", "site": ["Al", "6c", 0, 0, 0.423], "charge": 0}, "method": {"name": "r²SCAN supercell, relaxed in a fixed cell", "program": "dft", "known_error": "In 25 pure metals the vacancy's energy was 0.3 eV from the measured one on average and up to 1.1 eV off; no alloy or metallic compound was checked, and of magnetic compounds only two oxides, whose O vacancies were 0.3 and 0.9 eV too high."}, "notes": ["It is in a supercell of 56 atoms that repeats every 10.8 Å.", "In the compound the chemical potential of Al is at most its element's, and wherever it is lower, the vacancy costs less by as much.", "An element's sites are numbered in the order in which the structure lists them."], "values": {"formation_energy_with_its_atom_put_in_its_element_eV": 2.58, "the_same_with_no_atom_moved_eV": 2.8, "element_as": "fcc Al (space group Fm-3m)", "change_of_net_moment_muB": 0.0}, "structure": {"cell": {"a": 4.07, "c": 30.852}, "sites": [["Y", "3a", 0, 0, 0], ["Ni", "3b", 0, 0, 0.5], ["Al", "6c", 0, 0, 0.189], ["Al", "6c", 0, 0, 0.423], ["Ge", "6c", 0, 0, 0.2764]], "relaxed_in": "r²SCAN", "starting_structure": "a calculated one from the Open Quantum Materials Database"}, "ground_state": {"method": "r²SCAN", "program": "dft", "energy_above_hull_meV_per_atom": 0, "magnetic_order": "none"}, "notes_on_the_results": {"notes": ["Of the sites that DFT relaxed, the cheapest is Al2.", "Relaxing moves the nearest atoms: 1 Ni by 0.02 Å outwards; 3 Ge by 0.15 Å inwards.", "A learned potential (PET-OMat) gave DFT its first guesses, and found no other low minimum by pushing the atoms around this vacancy. Also relaxed: Al1, 0.24 eV higher (its largest move is Ge's 0.08 Å). That comparison is only on the relaxation's coarser k-points."]}, "run_times": {"this_property": ["The learned potential PET-OMat, relaxations of a supercell with a vacancy (55 atoms, 2 defect positions): 41 s on 16 vCPUs (AMD EPYC).", "r²SCAN relaxation in a fixed cell, 3 runs (3×3×3 k-mesh): from 55 s to 67 s (both of those: 55 atoms, 5 steps) on 16 vCPUs (AMD EPYC), summing to 3.0 min.", "r²SCAN single point, 8 runs: from 26 s (8 atoms, 1,260 k-points) to 3.4 min (55 atoms, 180 k-points) on 16 vCPUs (AMD EPYC), summing to 12 min.", "r²SCAN single point (8 atoms, 189 k-points): 20 s on 4 vCPUs (AMD EPYC).", "Together these used 4.2 vCPU-hours.", "Its runs, timed or not, include those on the perfect crystal, but not any shared ones behind its element's energy."]}}